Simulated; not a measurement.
{"formula": "Li3Zn2SbO6", "space_group": "C2/m", "property": "Seebeck coefficient against doping and temperature", "of": {"carriers": "holes"}, "method": {"name": "Boltzmann equation at a constant relaxation time, on HSE06's bands with spin–orbit coupling, as our own script fitted them to its levels and r²SCAN's", "program": "The DFT code and BoltzTraP2 26.3.1", "known_error": "In our only tests with gaps over 1 eV in r²SCAN, on three oxides and TiCoSb, whose gaps reach 2.2 eV, it fell short of all 14 measured coefficients, typically by a third."}, "notes": ["BoltzTraP2 interpolated the bands from 369 k-points that symmetry leaves distinct, and misses further points near the edges by about 2 meV.", "Each mass is that of one parabolic band with as many holes and the same conductivity or Seebeck coefficient.", "The values without an axis are for grains of all orientations side by side. In so low a symmetry the axes are the conductivity's principal ones, which are found anew at each doping and temperature.", "While one sign of carrier conducts, the coefficient depends on how the relaxation time changes with energy, and not on its length. The second set of values has scattering in proportion to the density of states, which in doped crystals missed measurements by more, nearly always falling short, and sometimes had the wrong sign.", "Doping only moves the Fermi level in the static crystal's bands, which is crude at 10²¹ per cm³. Phonon drag and polarons are left out, and whether the crystal can be so doped or so heated isn't calculated.", "The remaining notes are on the crystal's structure and ground state.", "The gap in r²SCAN is typically 20 to 30% too narrow, by our tests."], "caution": "Some of these results are doubtful; see the notes after them.", "structure": {"cell": {"a": 5.246, "b": 9.035, "c": 5.181, "beta": 110.21}, "sites": [["Li", "2a", 0, 0, 0], ["Li", "4g", 0, 0.329, 0], ["Zn", "4h", 0, 0.1664, 0.5], ["Sb", "2d", 0, 0.5, 0.5], ["O", "4i", 0.263, 0, 0.7284], ["O", "8j", 0.235, 0.3425, 0.7356]], "relaxed_in": "r²SCAN", "starting_structure": "a calculated one from the Materials Project"}, "values": {"net_doping_per_cm3": [1e+18, 1e+19, 1e+20, 1e+21], "seebeck_coefficient_microvolt_per_K": {"300 K": [711, 514, 320, 156], "600 K": [832, 633, 436, 247], "900 K": [883, 685, 487, 291]}, "seebeck_coefficient_with_scattering_by_density_of_states_microvolt_per_K": {"300 K": [607, 409, 218, 65], "600 K": [740, 542, 346, 166], "900 K": [822, 624, 426, 238]}, "seebeck_coefficient_by_axis_microvolt_per_K": {"best conducting": {"300 K": [689, 491, 297, 129], "600 K": [837, 639, 441, 251], "900 K": [888, 690, 492, 297]}, "second": {"300 K": [729, 531, 337, 167], "600 K": [806, 608, 410, 223], "900 K": [871, 672, 475, 282]}, "third": {"300 K": [731, 534, 342, 188], "600 K": [860, 661, 464, 270], "900 K": [890, 692, 493, 294]}}, "conductivity_over_relaxation_time_1e18_per_ohm_m_s": {"300 K": [0.012, 0.12, 1.2, 10], "600 K": [0.0082, 0.082, 0.81, 7.6], "900 K": [0.0066, 0.066, 0.66, 6.4]}, "conductivity_over_relaxation_time_by_axis_1e18_per_ohm_m_s": {"best conducting": {"300 K": [0.017, 0.16, 1.6, 12], "600 K": [0.0095, 0.095, 0.94, 9.0], "900 K": [0.0078, 0.078, 0.78, 7.7]}, "second": {"300 K": [0.013, 0.13, 1.3, 12], "600 K": [0.0088, 0.088, 0.87, 7.7], "900 K": [0.0065, 0.065, 0.65, 6.1]}, "third": {"300 K": [0.0075, 0.075, 0.73, 6.4], "600 K": [0.0063, 0.063, 0.63, 6.1], "900 K": [0.0055, 0.055, 0.55, 5.4]}}, "fermi_level_below_the_valence_band_top_eV": {"300 K": [-0.14, -0.08, -0.02, 0.05], "600 K": [-0.37, -0.25, -0.13, 0.0], "900 K": [-0.61, -0.43, -0.26, -0.07]}, "conductivity_mass_in_electron_masses": {"300 K": [2.3, 2.3, 2.3, 2.8], "600 K": [3.4, 3.4, 3.5, 3.7], "900 K": [4.3, 4.3, 4.3, 4.4]}, "seebeck_mass_in_electron_masses": {"300 K": [5.4, 5.4, 5.6, 6.5], "600 K": [6.9, 6.9, 6.9, 7.1], "900 K": [6.8, 6.8, 6.8, 6.8]}, "highest_power_factor_over_relaxation_time_1e10_W_per_m_K2_s": {"300 K": 25, "600 K": 46, "900 K": 54}, "doping_at_that_power_factor_per_cm3": {"300 K": 1e+21, "600 K": 1e+21, "900 K": 1e+21}, "seebeck_coefficient_at_that_power_factor_microvolt_per_K": {"300 K": 156, "600 K": 247, "900 K": 291}, "gap_of_these_bands_eV": 4.55}, "ground_state": {"method": "r²SCAN", "program": "dft", "energy_above_hull_meV_per_atom": 13, "magnetic_order": "none"}, "notes_on_the_results": {"notes": ["The bands are r²SCAN's, corrected by a fit to HSE06's own levels at 61 k-points. Near the edges the fit misses a point that is left out of it by about 4 meV, on average.", "The bands have a gap of 4.55 eV, against a gap of 3.38 eV in r²SCAN with spin–orbit coupling.", "Within 0.3 eV of their top, the valence bands have maxima at a point near k = (0.38, 0, −0.61) (2 valleys), at the zone-boundary point k = (0, 1, 0) (one valley, 0.02 eV lower), at a point near k = (0.42, 0.85, −0.4) (2 valleys, 0.12 eV lower), at the zone-boundary point k = (0, 0, 0.5) (one valley, 0.18 eV lower) and further off at other points. Here k is in the reciprocal axes of the conventional cell. Valleys with a barrier of under 15 meV between them count as one.", "The highest power factor is sought among the dopings of 10¹⁷ to 10²¹ per cm³ that give the coefficient the carriers' own sign, and leave the Fermi level within 0.5 eV of the gap. At 300, 600 and 900 K it is still rising at one of those limits."]}, "run_times": {"this_property": ["r²SCAN+SOC single point with band energies, 7 runs (12 atoms, 100 k-points): from 8 s (bands at 10 k-points) to 24 s (bands at 124 k-points) on 16 vCPUs (AMD EPYC), summing to 95 s.", "Gaussian-process model of a hybrid's correction to the bands, 3 runs: 2 s each on 4 vCPUs (AMD EPYC), summing to 6 s.", "HSE06+SOC single point with band energies, 2 runs (12 atoms, 36 k-points, light settings): 49 s (bands at 26 k-points) and 50 s (bands at 20 k-points) on 16 vCPUs (AMD EPYC).", "BoltzTraP2, band interpolation and Boltzmann transport (12 atoms, 8 bands, 369 irreducible k-points): 9 s on 4 vCPUs (AMD EPYC).", "BoltzTraP2, band interpolation and search for valleys (12 atoms, 8 bands, 369 irreducible k-points): 5 s on 4 vCPUs (AMD EPYC).", "Together these used 53 vCPU-minutes."]}}